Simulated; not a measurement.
{"formula": "Sb4Se3S3", "space_group": "P2_1/m", "property": "quasiparticle band gap", "method": {"name": "G₀W₀ from r²SCAN, without phonons or spin–orbit coupling, but for the values that name the coupling", "program": "dft", "known_error": "In our tests on 16 semiconductors with heavy atoms, none an oxide, G₀W₀ from r²SCAN missed the measured band gap by 0.2 eV on average without spin–orbit coupling, and by 0.13 with it."}, "notes": ["For the gap with spin–orbit coupling, each band edge is moved as the coupling moves it in r²SCAN.", "The DFT code gives the quasiparticle levels, and our own scripts extrapolate them in plane waves and k-points and interpolate them onto a denser mesh of k-points.", "Coordinates of k are in the reciprocal axes of the conventional cell."], "values": {"band_gap_eV": 1.59, "gap_type": "indirect", "valence_top_at": "near k = (0.15, 0.02, −0.44)", "conduction_bottom_at": "zone-boundary point k = (0.5, 0, 0)", "least_direct_gap_eV": 1.7, "least_direct_gap_at": "zone-boundary point k = (0.5, 0, 0)", "numerical_error_eV": 0.06, "quasiparticle_weight_at_valence_top": 0.76, "quasiparticle_weight_at_conduction_bottom": 0.78, "gap_between_the_same_states_in_r²SCAN_eV": 1.19, "gap_between_the_same_states_with_bare_exchange_eV": 6.0, "band_gap_with_spin_orbit_eV": 1.54, "least_direct_gap_with_spin_orbit_eV": 1.66}, "measured": ["Measured on Sb4(SeS)3 (alloy, Pnma): band gap 1.33 eV (nanostructure, optical absorption)."], "structure": {"cell": {"a": 11.366, "b": 3.913, "c": 11.876, "beta": 91}, "sites": [["Sb", "2e", 0.0246, 0.25, 0.3555], ["Sb", "2e", 0.4655, 0.25, 0.858], ["Sb", "2e", 0.6762, 0.25, 0.5312], ["Sb", "2e", 0.8296, 0.25, 0.0269], ["Se", "2e", 0.443, 0.25, 0.3698], ["Se", "2e", 0.697, 0.25, 0.2094], ["Se", "2e", 0.817, 0.25, 0.7128], ["S", "2e", 0.0586, 0.25, 0.8836], ["S", "2e", 0.1237, 0.25, 0.5415], ["S", "2e", 0.3784, 0.25, 0.0462]], "relaxed_in": "r²SCAN+rVV10", "starting_structure": "an ordered model of a disordered alloy, made by putting other elements into a structure from the Materials Project or the Crystallography Open Database and relaxing it with the learned potential PET-OMat"}, "ground_state": {"method": "r²SCAN+rVV10", "program": "dft", "energy_above_hull_meV_per_atom": 1, "band_gap_eV": 1.17, "band_gap_with_spin_orbit_eV": 1.13, "magnetic_order": "none"}, "notes_on_the_results": {"notes": ["G₀W₀ starts from r²SCAN without rVV10, whose gap on this structure is 1.19 eV.", "On 15 k-points, with the screening and the empty bands cut off at 100 eV, G₀W₀'s gap is an unconverged 1.46 eV. Extrapolating the mesh, from 4 and 15 points, changes that by 0.00 eV. Extrapolating the basis, by runs with harder PAW files and cutoffs of up to 260 eV on a coarser mesh, and by a remainder that is fitted to higher cutoffs in small cells, changes it by +0.13 eV. An edge lies between the mesh's points, where the correction is interpolated. The numerical error is about ±0.06 eV, mostly from the basis."]}, "run_times": {"this_property": ["G₀W₀@r²SCAN quasiparticle energies with their ground state, 3 runs (20 atoms): from 39 s (2 k-points, 1,325 bands, 100 eV screening cutoff) to 68 s (2 k-points, 1,440 bands, 105 eV screening cutoff) on 4 vCPUs (AMD EPYC), summing to 2.8 min.", "G₀W₀@r²SCAN quasiparticle energies with their ground state, 2 runs (20 atoms): 69 s (15 k-points, 1,325 bands, 100 eV screening cutoff) and 3.6 min (2 k-points, 5,177 bands, 260 eV screening cutoff) on 60 vCPUs (Intel Xeon).", "G₀W₀@r²SCAN quasiparticle energies with their ground state (20 atoms, 2 k-points, 2,691 bands, 165 eV screening cutoff): 55 s on 16 vCPUs (AMD EPYC).", "r²SCAN+rVV10 single point with band energies (20 atoms, 20 k-points, bands at 6 k-points): 9 s on 16 vCPUs (AMD EPYC).", "r²SCAN+rVV10 single point with band energies (20 atoms, 20 k-points, bands at 4 k-points): 20 s on 4 vCPUs (AMD EPYC).", "r²SCAN single point (20 atoms, 20 k-points): 14 s on 4 vCPUs (AMD EPYC).", "r²SCAN single point (20 atoms, 84 k-points): 10 s on 16 vCPUs (AMD EPYC).", "r²SCAN single point with band energies, 3 runs (20 atoms, 20 k-points): from 10 s (bands at 24 k-points) to 18 s (bands at 66 k-points) on 16 vCPUs (AMD EPYC), summing to 39 s.", "r²SCAN single point with band energies (20 atoms, 20 k-points, bands at 3 k-points): 17 s on 4 vCPUs (AMD EPYC).", "r²SCAN+SOC single point with band energies (20 atoms, 20 k-points, with a search for the band edges over many further k-points): 39 s on 16 vCPUs (AMD EPYC).", "Together these used 5.7 vCPU-hours."]}}